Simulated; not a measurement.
{"formula": "ZnS", "space_group": "R3m", "property": "point defect", "of": {"defect": "interstitial S"}, "method": {"name": "r²SCAN supercell at one k-point, searched from several starting structures in PBEsol, corrected for its size, and set against HSE06's band edges", "program": "VASP 6.6.1, with our DFT code for the band edges and the permittivity, and pydefect 0.10.1 for the correction", "known_error": "This sort of defect wasn't checked systematically, but donors' levels deeper than 0.1 eV were 0.4 eV from measured ones on average, and anion vacancies' 0.6 eV; formation energies were 0.5 eV off for Schottky and Frenkel pairs, nearly all in halides, and a like calculation of neutral oxygen vacancies was 0.8 eV off."}, "notes": ["Charges from +2 to −2 were calculated, in a supercell of 70 atoms whose images lie 10.1 Å apart. There, at one k-point, VASP relaxed 19 defect structures with PBEsol, and then, with r²SCAN, the best at each charge that the defect held. A relaxation stops, often at its first step in the second functional, once it is predicted to gain under 4 meV more in the first or 8 meV in the second, and that gain is counted. One that runs out of steps may have up to 50 meV left. The size correction (after Kumagai and Oba) uses a static permittivity of 8.3 to 8.7 by axis.", "The remaining notes are on the crystal's structure and ground state.", "The gap in r²SCAN is typically 20 to 30% too narrow, by our tests."], "caution": "Some of these results are doubtful; see the notes after them.", "structure": {"cell": {"a": 3.807, "c": 46.802}, "sites": [["Zn", "3a", 0, 0, 0], ["Zn", "3a", 0, 0, 0.1334], ["Zn", "3a", 0, 0, 0.2667], ["Zn", "3a", 0, 0, 0.4001], ["Zn", "3a", 0, 0, 0.5335], ["S", "3a", 0, 0, 0.0499], ["S", "3a", 0, 0, 0.1833], ["S", "3a", 0, 0, 0.3166], ["S", "3a", 0, 0, 0.45], ["S", "3a", 0, 0, 0.5834]], "relaxed_in": "r²SCAN", "starting_structure": "a measured one from the Crystallography Open Database"}, "values": {"host_band_gap_eV": 3.42, "stable_charges": [1, 0, -2], "transition_levels": [{"charges": "+1/0", "above_valence_band_eV": 0.68, "below_conduction_band_eV": 2.75}, {"charges": "0/-2", "above_valence_band_eV": 3.05, "below_conduction_band_eV": 0.38}], "formation_energy_with_fermi_level_at_valence_band_top_eV": {"+1": 1.63, "0": 2.3, "-2": 8.39}, "formation_energy_with_fermi_level_in_mid_gap_eV": 2.3, "growth_for_these_energies": {"favours_the_defect": "most", "chemical_potentials_from_elements_at_0_K_eV": {"S": 0.0}, "in_equilibrium_with": ["elemental S"]}, "opposite_growth": {"chemical_potentials_from_elements_at_0_K_eV": {"S": -1.96}, "in_equilibrium_with": ["elemental Zn"], "adds_to_formation_energy_eV": 1.96}, "unpaired_electrons": {"+1": 1, "0": 0, "-2": 0}}, "ground_state": {"method": "r²SCAN", "program": "our DFT code", "energy_above_hull_meV_per_atom": 0, "magnetic_order": "none"}, "notes_on_the_results": {"notes": ["Aligned by the mean electrostatic potential, HSE06's valence-band top lies 0.46 eV below r²SCAN's, and its conduction-band bottom 0.20 eV above r²SCAN's, whose gap is 2.77 eV with the supercell's settings. Unless it is said below, a deep level stays put while those edges move, so its depth changes by that edge's shift.", "The level (0/−2) takes more than one electron at once (negative U), and there the charge −1 lies 0.41 eV higher.", "At a charge of −2, it has 6 Zn at 2.36 to 2.67 Å and 1 S at 2.88 Å. At a charge of 0, it has 1 S at 2.04 Å and 2 Zn at 2.26 to 2.33 Å, and one S atom has moved 1.0 Å away from it. At a charge of +1, with one unpaired electron and 69% of the atoms' spin on two S, it has 1 S at 1.98 Å and 1 Zn at 2.32 Å, and one S atom has moved 1.1 Å away from it.", "At a charge of +2 it or the atoms near it can rearrange, but the best such structure that was found misses being stable by 0.16 eV where it comes nearest: it has 1 S at 1.97 Å and 1 Zn at 2.35 Å, and one S atom has moved 1.0 Å away from it.", "The following capture's numbers are only for information, and aren't settled, since one of its two states is never stable. At a charge of −1 the defect can capture an electron from the conduction-band bottom, which frees 0.79 eV. The atoms then move, by 11.3 amu^½ Å in mass-weighted distance, and give 1.35 eV to phonons, which is more than that, so it gives off no light. Of that relaxation, 0.21 eV is the correction for the cell's size, mostly for the ions' polarisation beyond it. The motion and its forces are only those within the cell. By the forces that set off that motion, the phonons' mean energy is 25 meV, and so the Huang–Rhys factor is 55. The two states' parabolas cross 0.06 eV up, which is the classical barrier to capture without light. Any error in HSE06's gap passes into these energies. This capture is at the level (−1/−2), 2.64 eV above the valence-band top and 0.79 eV below the conduction-band bottom. That isn't among the levels above, since the state at a charge of −1 misses being stable by 0.41 eV where it comes nearest. In that state the hole traps itself. It is shared by two S, which close from 2.90 to 2.67 Å and hold 32% of its orbital each.", "These numbers aren't settled, and are only for information. With the Fermi level at the valence-band top, the formation energy came out at 1.79 eV at a charge of +2.", "With the Fermi level at the valence-band top, the formation energy is 5.76 eV at a charge of −1. By these runs that charge is never stable.", "Each charge's spin was chosen in PBEsol, at a k-point that splits degenerate levels, so a higher one may be the true one. Only a few of its possible places were calculated, so a lower one may have been missed. Only the nearest neighbours are listed, so longer bonds may be left out. HSE06 often makes so wide a gap too narrow, by a few tenths of an eV or, in the widest, by over 2 eV, so levels may lie further from one edge or both than is given, and one just inside the true gap may be missed. The edges' error also passes into the formation energies of charged states, and of those with a shallow or localised carrier.", "Another form of this crystal is 2 meV per atom lower, so this one may be unstable to a distortion that this supercell can't hold."]}, "run_times": {"this_property": ["Our DFT code, r²SCAN single point (10 atoms, 64 k-points): 6 s on 4 vCPUs (Intel Xeon).", "Our DFT code, HSE06 single point (10 atoms, 64 k-points): 31 s on 16 vCPUs (Intel Xeon).", "Our DFT code, r²SCAN single point with band energies (10 atoms, 121 k-points, bands at 4 k-points): 17 s on 4 vCPUs (Intel Xeon).", "Our DFT code, r²SCAN DFPT Γ-point phonons, permittivity and Born charges with their ground state (10 atoms, 100 k-points, 240-point k-mesh for the field's response in a reduced basis): 8.2 min on 16 vCPUs (Intel Xeon).", "pydefect, finite-size charge corrections, 26 runs: 2 to 4 s each on 4 vCPUs (AMD EPYC), summing to 62 s.", "Its runs, timed or not, include those on the perfect crystal, and any on an element, but not those behind its hull of competing phases."]}}